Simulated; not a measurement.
{"formula": "ScMn4Al8", "space_group": "I4/mmm", "property": "magnetic moments under pressure", "method": {"name": "r²SCAN, from cells of slightly less and more volume with the shape and atoms relaxed, at 0 K", "program": "dft", "known_error": "In our tests of r²SCAN on three strongly magnetic metals, the net moment's fall with pressure was within 12% of the measured one in two of them, but three times too small in YFe₂, and in 29 crystals whose d ln m/d ln V was 1 or more, another meta-GGA found no magnetic order in half, and typically differed by a factor of two in the rest."}, "notes": ["The remaining notes are on the crystal's structure and ground state.", "r²SCAN can give a metal moments that are too large, or that the real one lacks, and can choose the wrong order."], "caution": "The crystal's structure or ground state is in some doubt; see the notes after the results.", "values": {"log_moment_slope_with_log_volume": 1.6, "hydrostatic_bulk_modulus_GPa": 98.2}, "structure": {"cell": {"a": 8.785, "c": 5.046}, "sites": [["Sc", "2a", 0, 0, 0], ["Mn", "8f", 0.25, 0.25, 0.25], ["Al", "8i", 0.338, 0, 0], ["Al", "8j", 0.2814, 0.5, 0]], "relaxed_in": "r²SCAN", "starting_structure": "a measured one from the Crystallography Open Database"}, "ground_state": {"method": "r²SCAN", "program": "dft", "energy_above_hull_meV_per_atom": 17, "magnetic_order": "antiferromagnetic"}, "notes_on_the_results": {"notes": ["With 2% less and more volume (steps of 0.02 in ln V), and the shape and atoms relaxed, in the same magnetic order, the pressure changes by +2.05 and −1.88 GPa, which is a bulk modulus of 98.2 GPa. Each 1% of volume changes a by 0.31% and c by 0.38%.", "The integral of the spin density's size, which is 0.96 μB per atom, changes by −3.25% when squeezed and by +3.15% when stretched, so d ln m/d ln V is 1.60.", "The remaining notes are on the crystal's structure and ground state.", "Against the structure on which the magnetic orders were first compared, the lowest one's relaxation strains the crystal by up to 2.7% and shifts atoms by up to 0.04 Å."]}, "run_times": {"this_property": ["r²SCAN relaxation in a fixed cell, 5 runs (26 atoms, 250 k-points, spin-polarised): from 24 s (1 step) to 55 s (3 steps) on 16 vCPUs (AMD EPYC), summing to 2.9 min."]}}